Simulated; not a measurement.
{"formula": "Ca3Sn2O7", "space_group": "Cmcm", "property": "elastic stiffness", "method": {"name": "r²SCAN, from the stresses under small strains with the atoms relaxed, at 0 K", "program": "dft", "known_error": "In our tests of r²SCAN on semiconductors and insulators without moments, the bulk modulus was typically 6% from the measured one (167 crystals), and the shear modulus 4%, mostly too high (57)."}, "notes": ["The values leave out spin–orbit coupling.", "The remaining notes are on the crystal's structure and ground state.", "The gap in r²SCAN is typically 20 to 30% too narrow, by our tests."], "caution": "Some of these results are doubtful; see the notes after them.", "values": {"bulk_modulus_GPa": null, "shear_modulus_GPa": null, "young_modulus_GPa": null, "poisson_ratio": null, "elastically_stable": null, "elastic_constants_GPa": null, "density_g_per_cm3": 4.95}, "structure": {"cell": {"a": 19.688, "b": 5.682, "c": 5.629}, "sites": [["Ca", "4c", 0, 0.2271, 0.25], ["Ca", "8g", 0.1911, 0.2401, 0.25], ["Sn", "8g", 0.1005, 0.7465, 0.25], ["O", "4c", 0, 0.6396, 0.25], ["O", "8e", 0.0765, 0, 0], ["O", "8e", 0.3753, 0, 0], ["O", "8g", 0.2002, 0.8415, 0.25]], "relaxed_in": "r²SCAN", "starting_structure": "a guess, made by putting other elements into another crystal's structure, and relaxing or resizing it with learned potentials"}, "ground_state": {"method": "r²SCAN", "program": "dft", "energy_above_hull_meV_per_atom": 58, "magnetic_order": "none"}, "notes_on_the_results": {"notes": ["A strain of about 1% moves atoms by up to 0.40 Å, and that cell ends about 12 meV per atom below the relaxed crystal. So the crystal is unstable, or only a small barrier keeps it from a lower structure, and there are no reliable elastic constants. Atoms of the site O2, counting that element's sites in the structure's order, move furthest, one of them roughly along [011], under the strain ε₂ = +1%, ε₅ = −1.5% (x along a and y in the plane of a and b).", "A linear fit to the stresses all the same gives, in GPa, C₁₁ = 235, C₁₂ = 115, C₁₃ = 84.6, C₂₂ = 246, C₂₃ = 101, C₃₃ = 224, C₄₄ = 68.2, C₅₅ = −20.5, C₆₆ = 68.1 (atoms relaxed under strains of about 1%, x along a and y in the plane of a and b). By those the crystal would be mechanically unstable. These numbers may be far off, and don't count as results.", "That fit includes the lower structure's stress, so its numbers aren't this crystal's.", "The remaining notes are on the crystal's structure and ground state.", "Another structure of this formula, one from the Materials Project in space group Cmc2_1, lies 33 meV per atom below the crystal."]}, "run_times": {"this_property": ["r²SCAN relaxation in a fixed cell for the elastic constants, 6 runs (24 atoms, 75 k-points): from 17 s (5 steps) to 43 s (7 steps) on 16 vCPUs (AMD EPYC), summing to 3.0 min."]}}